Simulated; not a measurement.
{"formula": "InSb", "space_group": "F-43m", "property": "core-level shift in X-ray photoemission", "of": {"line": "In 3d", "reference": "indium, in space group 139"}, "method": {"name": "r²SCAN without spin–orbit coupling, with a core electron taken out of one atom in a supercell of 32 atoms, and the valence electrons relaxed (ΔSCF). Our own script subtracts the reference crystal's result", "program": "VASP 6.6.1, with our DFT code and pydefect 0.10.1 for a charged supercell's images", "known_error": "In our tests on 31 lines of mostly covalent crystals with a gap and no oxygen or halogen, it missed the measured shifts by 0.3 eV on average, usually too high, and by about 0.9 in diamond, AlN and ZnS, while in ionic oxides most shifts were about 1 eV too high."}, "notes": ["The hole leaves the supercell charged. The screening part includes a correction of +0.12 eV for its periodic images, with the electrons' permittivity of 16.3 that our DFT code gives in r²SCAN.", "Counted from the valence band's top, as the known error's measurements of such crystals are too, a shift tells as much of that top as of the atom's charge. Counted from the Fermi level, as most spectra are, the line would lie higher by up to that top's real distance from the conduction band. The top is r²SCAN's, whose error differs between kinds of state, so a small shift between two crystals with unlike tops may be the functional's.", "If the valence band's top is mainly of the p states of Sb, spin–orbit coupling would raise it, and the shift with it, by tenths of an eV.", "A positive shift is a higher binding energy than the reference's. The initial-state part is from the level's depth in the ground state, and the screening part is positive where the hole is screened less well than in the reference. Satellites, vibrations and surfaces are left out.", "The level's depth is from the crystal's own cell, and the screening part from two runs of the supercell with the same settings, with the hole and without. There the hole's atom is a species of its own, and the others may have softer PAW files.", "The reference was calculated at its measured structure.", "The remaining notes are on the crystal's structure and ground state.", "With spin–orbit coupling a gap in r²SCAN+rVV10 is usually too narrow, so it needn't be nearer the real one than the gap without."], "caution": "Some of these results are doubtful; see the notes after them.", "structure": {"cell": {"a": 6.521}, "sites": [["In", "4a", 0, 0, 0], ["Sb", "4c", 0.25, 0.25, 0.25]], "relaxed_in": "r²SCAN+rVV10", "starting_structure": "a measured one from the Crystallography Open Database"}, "values": {"binding_energy_from_the_valence_band_top_eV": 444.11, "binding_energy_shift_eV": 0.21, "initial_state_part_eV": -0.16, "screening_part_eV": 0.37, "counted_from": "the valence band's top", "reference_counted_from": "the Fermi level"}, "ground_state": {"method": "r²SCAN+rVV10", "program": "our DFT code", "energy_above_hull_meV_per_atom": 0, "magnetic_order": "none"}, "notes_on_the_results": {"notes": ["In r²SCAN, whose gaps are usually too narrow, the hole pulls an empty level down to the valence band, and 0.1 electrons fall into it. That makes the energy less sure than usual. If a real hole does so too, its line has satellites, and this is the energy of its best screened part.", "The remaining notes are on the crystal's structure and ground state.", "In r²SCAN+rVV10, a gap as narrow as this crystal's is often half the real one, or less."]}, "run_times": {"this_property": ["Our DFT code, r²SCAN DFPT permittivity and Born charges with their ground state (2 atoms, 8×8×8 k-mesh, 13×13×13 k-mesh for the density and further k-points of its own for the field's response): 17 s on 4 vCPUs (AMD EPYC).", "pydefect, image-charge correction: 2 s on 4 vCPUs (AMD EPYC).", "Its runs, timed or not, include those on its reference."]}}